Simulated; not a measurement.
{"fragment": "CH3C(O)CHC(CH2)O", "formula": "C5H6O2", "face": "NiSi(010)", "about": "Part of a network of reactions for the thermal atomic layer deposition of NiSi on itself. The slab was cut from the crystal at rev-vdW-DF2's lattice (a = 5.156, b = 3.364, c = 5.600 Å), and is 6.7 Å thick, with its lowest 40% of atoms held and Ni and Si outermost. In rev-vdW-DF2 its surface energy is 16% above that of the lowest face that was tried, (111), at chemical potentials midway between those of the film's equilibria with its two neighbouring solids. In rev-vdW-DF2's tests of this slab with Cl, CO and an adatom, a finer k-mesh than the energies' moved an energy of adsorption by up to 0.01 eV (0.9%), a wider cell (where the site was the same) by 0.05 eV (3.9%), and more held layers by 0.03 eV (2.3%), where the percentages are of those energies' mean size. Large adsorbates in the wide cell also shift the top atoms sideways, by up to 0.5 Å, which those tests don't cover. ", "method": "Plane-wave PAW DFT. rev-vdW-DF2 made the structures and vibrations, from starts that learned potentials proposed, and r²SCAN+rVV10, optB88-vdW and RPBE are single points on those structures. optB88-vdW is close kin to rev-vdW-DF2, so their agreement shows little, and RPBE has no dispersion, so it binds large fragments too weakly. A star marks what is adsorbed. Each fragment is alone in its cell on a clean face, where a film that grows is crowded and rough. Energies are electronic, with no zero-point energy unless they say so. The slab is Ni40Si40, with its lowest 32 atoms held, in a cell of 1.16 nm² by 22.5 Å, with a dipole correction. Its k-mesh is 2×2 shifted for structures and 3×3 shifted for energies, which are extrapolated from a Gaussian smearing of 0.2 eV. Each energy had a search for lower electronic states. rev-vdW-DF2's also tested for a magnet, and the other methods have spin only where it found one. Free molecules and solids were relaxed in rev-vdW-DF2 too, in cells and meshes of their own, and each method has one cutoff for them and the slab. Atoms count as bonded within 1.22 times the sum of their covalent radii plus 0.1 Å, and hollows of different stacking aren't told apart. Wavenumbers are with the slab held still, so by the reduced mass the stretch of a bond to one of its atoms is too low, by up to about half where that atom is much the lighter.", "search": "The learned potential PET-MAD relaxed 112 starts, which were made by docking it at random sites. It then tried 96 changes to the lowest. Another learned potential relaxed 144 more starts. DFT relaxed 3 of the proposed structures.", "known_errors": ["Against 9 binding energies of H, O and small molecules on Ru, Rh and Ir, derived from measurements, the mean absolute error was 0.33 eV (29% of the mean size) in rev-vdW-DF2, 0.49 (43%) in r²SCAN+rVV10, 0.33 (29%) in optB88-vdW and 0.29 (25%) in RPBE. In rev-vdW-DF2, all of them were too strong. RPBE's error is mostly that of NH₃ and two alkanes, which it binds too weakly or not at all. In rev-vdW-DF2, 7 differences between them of over 0.2 eV (0.61 on average) were 25% off, and 100% had the right sign. So rev-vdW-DF2 missed our pass mark (0.2 eV and 25%, with differences under 50% off and 85% right in sign). Trends between faces are barely tested. No measured case had a halogen, a precursor or a large ligand, or was on Mo or a compound.", "A random 75 early fragments were searched again, about three times as hard and from another seed. In rev-vdW-DF2 that found a state over 0.1 eV lower (3% of a mean formation energy) in 6 of them, by at most 0.8 eV. The larger ones among them had had about 50 to 65 starts on PET-MAD, where later ones have 112."], "first_starts_that_became_something_else_on_PET-MAD": {"cyclo[C(O)CH(C(CH3)(O))CH2]*": 1}, "formation_energy_eV": {"reaction": "5 CH4(g) + 2 H2O(g) → CH3C(O)CHC(CH2)O* + 9 H2(g)", "rev-vdW-DF2": 2.98, "r²SCAN+rVV10": 3.19, "optB88-vdW": 2.86, "RPBE": 5.32, "range": "2.46 eV, 69% of their mean size (0.33 eV without RPBE)", "signs": "agree"}, "in_rev-vdW-DF2": {"bonded": "C to 1 Si; O to 1 Si (×2); C to 1 Ni; C to 1 Ni and 1 Si", "bonds_to_the_slab_Å": {"C1–Si(s)": [2.0], "O5–Si(s)": [1.71], "C6–Ni(s)": [2.18], "C8–Ni(s)": [2.19], "C8–Si(s)": [2.36], "O13–Si(s)": [1.71]}, "own_bonds_Å": {"C1–C4": 1.46, "C4–O5": 1.33, "C4–C6": 1.41, "C6–C8": 1.43, "C8–C9": 1.5, "C8–O13": 1.4}, "bader_charge_e": -1.94, "bader_charges_e": {"C1": -0.52, "C4": 0.63, "O5": -1.34, "C6": -0.09, "C8": 0.42, "C9": 0.04, "O13": -1.29}, "work_function_eV": {"clean": 5.01, "with_it": 4.34}, "d_band_centre_of_the_bonded_atoms_when_clean_eV": -1.77, "largest_move_of_a_slab_atom_Å": 0.32, "poses_and_their_eV_above_it_on_the_structures_mesh": [["C to 1 Si; O to 1 Si (×2); C to 1 Ni; C to 1 Ni and 1 Si", 0.0], ["C to 1 Si; O to 1 Si (×2); C to 1 Ni; C to 1 Ni and 1 Si", 0.17], ["C to 1 Ni (×2); O to 1 Si (×2); C to 1 Si", 0.3]], "structure_Å": "C1 0.00 0.00 1.91; H2 -0.80 0.42 2.53; H3 0.98 0.42 2.17; C4 0.01 -1.46 1.88; O5 1.14 -2.04 1.52; C6 -1.14 -2.25 2.14; H7 -1.97 -1.74 2.62; C8 -1.23 -3.67 2.05; C9 -2.22 -4.41 2.89; H10 -1.76 -4.62 3.87; H11 -2.49 -5.38 2.43; H12 -3.14 -3.83 3.05; O13 -0.12 -4.43 1.68; Si(s) -0.45 0.58 0.05; Si(s) 1.86 -1.90 -0.03; Ni(s) -1.95 -2.77 0.19; Si(s) -0.40 -4.51 0.00"}, "run_times": ["a search for a fragment's poses with the learned potential PET-MAD (93 atoms): 1,053 s on 16 vCPUs (Intel Xeon).", "relaxations with a learned potential, and not DFT (93 atoms): 28 s on one shared H100.", "rev-vdW-DF2 relaxation of a slab, 4 runs (80 to 93 atoms): 40 to 150 s each on 16 vCPUs (AMD EPYC, Intel Xeon).", "rev-vdW-DF2 single point on a slab, with a search for lower electronic states, 3 runs (80 to 93 atoms): 25 to 364 s each on 16 vCPUs (AMD EPYC, Intel Xeon).", "r²SCAN+rVV10 single point on a slab, with a search for lower electronic states, 2 runs (80 to 93 atoms): 177 to 243 s each on 16 vCPUs (AMD EPYC, Intel Xeon).", "optB88-vdW single point on a slab, with a search for lower electronic states, 2 runs (80 to 93 atoms): 48 to 64 s each on 16 vCPUs (AMD EPYC, Intel Xeon).", "RPBE single point on a slab, with a search for lower electronic states, 2 runs (80 to 93 atoms): 28 to 55 s each on 16 vCPUs (AMD EPYC).", "rev-vdW-DF2 force constants of an adsorbate by finite differences in the DFT code, 3 runs (93 atoms): 445 to 1,090 s each on 16 vCPUs (AMD EPYC, Intel Xeon)."]}